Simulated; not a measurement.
{"material": "amorphous C₅₃H₄₇ at 1.715 g/cm³", "nominal_atomic_percent": {"C": 53.0, "H": 47.0}, "how_its_cells_were_made": "Learned potentials (NEPs) cooled 6 melts of about 149 atoms (starting temperature 4000 K) at 8.8 to 35 K/ps, at the stated density. Of several coolings of each, the amorphous one of lowest energy was annealed by the learned potential PET-MAD. The amorphous ones were 6 from NEP89. VASP, in r²SCAN+rVV10 without spin, then relaxed each glass's atoms at 0 K. Springs hindered gas molecules from forming while it was hot. The density is an input. So fast a quench leaves far more dangling bonds than a real film has, and the composition may really crystallise or unmix.", "remarks": ["Some of these results are doubtful; see the notes after them."], "cells": 6, "density": {"method": "It's an input.", "g_per_cm3": 1.72}, "pressure": {"method": "The static pressure at that density, in r²SCAN+rVV10 by our DFT code.", "known_error": "It was within 1.5 GPa of VASP's in 19 films. It depends on the quench, and isn't a prediction of a deposited film's stress.", "gpa": 5.9}, "thermal_conductivity": {"method": "Calculated by the harmonic theory of Allen and Feldman, in r²SCAN+rVV10 without spin, by our plane-wave PAW DFT code. That relaxed each cell's atoms again at its volume, to 0.003 eV/Å, and found its force constants by perturbation theory, at 500 eV and the k-point (¼, ¼, ¼). They were interpolated to 4×4×4 wavevectors, with the long-ranged forces of the Born charges. Those forces are left out in cells 1, 2, 3, 5 and 6, where the filled and empty levels at that k-point, which may be a defect's, lie within 0.5 eV, and the levels there are smeared by 0.05 eV. A mode's diffusivity sums its couplings to the others by the heat flux, and we gave that sum's delta function a Gaussian's standard deviation of 2.5 meV, which is four spacings of the lower half of the modes. The modes have Bose–Einstein statistics, and the structure is frozen at every temperature. Anharmonicity, the long free paths of sound waves, any electrons' heat and a film's interfaces are left out.", "known_error": "It failed its check, and can read far too low. For 17 films of silicon nitride, silicon and carbon at room temperature, it gave a median 0.7 of the measured value, and 0.4 to 1.0 for eight in ten. It told them apart no better than one constant does. Hydrogenated silicon came out at a third of the measured value, and a bulk diamond-like carbon at under a tenth. Three carbon films read 0.8 to 1.5 at room temperature, and 0.4 to 0.9 at 100 K.", "numerical_tests": "In tests on ten networks' cells, more k-points moved the value at 300 K by 1% or less, and the Born charges' forces by up to 3%. Twice the atoms raised silicon's by 11%. VASP's force constants, with our own sum, agreed within about 1% in one cell.", "at_300_k_w_per_m_k": 0.835, "its_standard_error_over_the_cells": 0.02, "by_cell_at_300_k_w_per_m_k": {"1": 0.914, "2": 0.795, "3": 0.823, "4": 0.8, "5": 0.877, "6": 0.803}, "thermal_diffusivity_at_300_k_mm2_per_s": 0.461, "by_temperature_w_per_m_k": {"100 K": 0.323, "150 K": 0.49, "200 K": 0.628, "250 K": 0.742, "300 K": 0.835, "400 K": 0.976, "500 K": 1.07, "600 K": 1.14}}, "minimum_thermal_conductivity": {"method": "Cahill and Pohl's formula, for comparison, with the speeds of sound from Voigt's averages of VASP's r²SCAN+rVV10 elastic constants. For those a learned potential proposed how the ions follow a strain.", "known_error": "For 17 films, the value at 300 K was a median 0.75 of the measured one, and 0.55 to 1.5 for eight in ten. It told them apart no better than one constant does.", "longitudinal_and_transverse_speeds_km_per_s": [8.46, 4.52], "at_300_k_w_per_m_k": 1.8, "at_high_temperature_w_per_m_k": 2.8}, "thermodynamics": {"method": "Our harmonic sums over the same r²SCAN+rVV10 modes of our DFT code, at constant volume.", "known_error": "They weren't checked against measurements. They leave out anharmonicity, expansion, the glass transition and the configurational entropy.", "heat_capacity_j_per_g_k": {"100 K": 0.257, "150 K": 0.451, "200 K": 0.648, "250 K": 0.851, "300 K": 1.06, "400 K": 1.45, "500 K": 1.78, "600 K": 2.06}, "vibrational_entropy_at_300_k_j_per_k_and_mole_of_atoms": 5.34, "zero_point_energy_mev_per_atom": 235.0}, "vibrations": {"method": "Our sums over the same harmonic r²SCAN+rVV10 modes and Allen–Feldman diffusivities of our DFT code, with the cells pooled. A participation ratio is 1 where all atoms share a mode's energy equally.", "known_error": "They weren't checked against measurements. In four cells of various glasses, VASP's wavenumbers agreed within about 5 cm⁻¹ (root mean square). So small a cell describes the lowest band poorly, and overstates a localised mode's participation ratio.", "columns": ["per cent of the modes", "their mean diffusivity in mm²/s", "per cent of the conductivity at 300 K", "their mean participation ratio at Γ", "per cent of the infrared intensity at Γ, by the Born charges of cell 4"], "by_wavenumber_per_cm": {"0 to 200": [5.2, 0.856, 32.6, 0.29, 0.4], "200 to 400": [10.0, 0.534, 33.7, 0.33, 3.1], "400 to 600": [9.4, 0.427, 19.1, 0.36, 5.8], "600 to 800": [8.3, 0.309, 8.3, 0.29, 9.7], "800 to 1000": [10.3, 0.184, 3.7, 0.25, 11.1], "1000 to 1200": [11.6, 0.127, 1.6, 0.24, 10.0], "1200 to 1400": [15.8, 0.093, 0.9, 0.18, 22.1], "1400 to 1600": [11.2, 0.045, 0.2, 0.11, 13.4], "1600 to 1800": [2.5, 0.018, 0.0, 0.03, 1.4], "2800 to 3000": [1.8, 0.001, 0.0, 0.01, 3.6], "3000 to 3200": [11.3, 0.004, 0.0, 0.02, 17.6], "3200 to 3400": [2.6, 0.001, 0.0, 0.01, 1.9]}}, "notes_on_the_results": {"remarks": ["The cells together hold free molecules, which a real film might lose: 1 C2H6."]}, "run_times": ["r²SCAN+rVV10 relaxation, perturbation theory and Allen–Feldman sums in our DFT code, 5 runs (149 atoms): 653 to 772 s each on 16 vCPUs (AMD EPYC).", "r²SCAN+rVV10 relaxation, perturbation theory with a field and Allen–Feldman sums in our DFT code (149 atoms): 863 s on 16 vCPUs (AMD EPYC)."]}